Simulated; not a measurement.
{"formula": "Cs3Li2CeCl9", "space_group": "P-3m1", "property": "spin–orbit splittings at the band edges", "method": {"name": "r²SCAN with spin–orbit coupling", "program": "dft", "known_error": "In our tests on 11 semiconductors with no atom heavier than tellurium, r²SCAN's split-off energies were typically 5% under the measured ones (in Carrier and Wei, arXiv:cond-mat/0403409), while its gaps are usually too narrow, and its spin splittings have had only one test against measurement (Sakano et al., arXiv:1205.3005)."}, "notes": ["The bands, and so the gap, were made self-consistent with spin–orbit coupling, with no atom moved.", "The crystal has an inversion, which with time reversal keeps every level twofold, so no band's spins are split."], "caution": "The crystal's structure or ground state is in some doubt; see the notes after the results.", "structure": {"cell": {"a": 7.344, "c": 9.141}, "sites": [["Cs", "1a", 0, 0, 0], ["Cs", "2d", "1/3", "2/3", 0.3069], ["Li", "2d", "1/3", "2/3", 0.8927], ["Ce", "1b", 0, 0, 0.5], ["Cl", "3e", 0.5, 0, 0], ["Cl", "6i", 0.1687, 0.8313, 0.6638]], "relaxed_in": "r²SCAN+rVV10", "starting_structure": "a calculated one from the Alexandria database"}, "values": {"r²SCAN_gap_without_the_coupling_eV": 0.93, "r²SCAN_gap_with_the_coupling_eV": 0.84, "valence_top_at": "A", "conduction_bottom_at": "A", "valence_split_off_energy_eV": 0.079, "valence_spin_splitting_meV": 0, "valence_spin_splitting_coefficient_α_eV_Å": 0, "conduction_spin_splitting_meV": 0, "conduction_spin_splitting_coefficient_α_eV_Å": 0}, "ground_state": {"method": "r²SCAN+rVV10", "program": "dft", "energy_above_hull_meV_per_atom": 11, "magnetic_order": "none"}, "notes_on_the_results": {"notes": ["Without the coupling, the valence edge at A has three levels within 31 meV. With it, the second pair of levels there lies 8.5 meV lower than the first, and the third 86 meV lower. That fits one threefold level which the crystal field has split, with a split-off energy of 79 meV, though the levels' orbitals weren't examined.", "Without the coupling, the conduction edge isn't a threefold level that lies clear of the other bands, so it gets no split-off energy.", "The remaining notes are on the crystal's structure and ground state.", "At its size, the gap in r²SCAN+rVV10 is typically 20 to 40% too narrow, by our tests, and can be under half the real one."]}, "run_times": {"this_property": ["r²SCAN single point, 2 runs (15 atoms): 9 s (18 k-points) and 14 s (100 k-points) on 4 vCPUs (Intel Xeon).", "r²SCAN single point with band energies (15 atoms, 72 k-points, bands at 38 k-points): 10 s on 16 vCPUs (Intel Xeon).", "r²SCAN single point with band energies (15 atoms, 72 k-points, bands at 8 k-points): 16 s on 4 vCPUs (Intel Xeon).", "r²SCAN+SOC single point with band energies (15 atoms, 36 k-points, with a search for the band edges over many further k-points): 15 s on 16 vCPUs (Intel Xeon).", "Together these used 9.3 vCPU-minutes."]}}